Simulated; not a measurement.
{"formula": "SrEu2UO6", "space_group": "P2_1/c", "property": "electric field gradients and quadrupole couplings", "method": {"name": "r²SCAN", "program": "dft", "known_error": "In our tests on 74 crystals, none a known magnet or with a U, 83 quadrupole couplings lay typically 10% from the measured ones, but small ones can be far off, and in four salts with nearly degenerate d orbitals Fe's Mössbauer splittings were mostly 1.6 to 3 times too large."}, "notes": ["The gradients are for atoms at rest. Vzz is the tensor's principal value of largest size. A coupling is the size of eQVzz/h, for the isotope's tabulated quadrupole moment Q (Stone, IAEA, INDC(NDS)-0833, 2021). A site's number counts its element's sites in the structure's order.", "Spin–orbit coupling is left out, which can move the gradients at and beside Eu and U. In our tests it moved some heavy elements' by next to nothing, and Bi's in Bi₂Se₃ by over half.", "The gradients are those of the magnetic state, whose order, uneven filling of the orbitals or slight distortion can give a site a gradient or an asymmetry that the structure's symmetry forbids. Where it makes a site's atoms differ, the largest is given. An NQR line leaves out the hyperfine field of that order, which would split it.", "The remaining notes are on the crystal's structure and ground state.", "r²SCAN can make the volume of a compound of divalent Eu 5% too small. It also binds trivalent Eu too weakly, by about 0.6 eV for each Eu atom beyond its usual error, in our test against measurement.", "A partly filled 5f shell has several states in r²SCAN, and a calculation can end in one that is up to 0.1 eV per atom above the lowest, with another gap and another ranking of the magnetic orders.", "The ground state's moments on uranium are the spins alone, without the orbital moments that spin–orbit coupling brings. The real moments on uranium, and their order, may be quite different, or they may vanish.", "r²SCAN can give a metal moments that are too large, or that the real one lacks, and can choose the wrong order."], "caution": "Some of these results are doubtful; see the notes after them.", "values": {"sites": {"Sr": {"Vzz_1e21_V_per_m2": -7.54, "asymmetry": 0.84, "isotope": "87Sr", "quadrupole_coupling_size_MHz": 55.6, "highest_NQR_line_MHz": 8.72}, "Eu": {"Vzz_1e21_V_per_m2": null}, "U": {"Vzz_1e21_V_per_m2": null}, "O1": {"Vzz_1e21_V_per_m2": 1.93, "asymmetry": 0.35, "Vzz_axis": "at 80° to its shortest bond (to U)", "isotope": "17O", "quadrupole_coupling_size_MHz": 1.2, "highest_NQR_line_MHz": 0.351}, "O2": {"Vzz_1e21_V_per_m2": 1.54, "asymmetry": 0.55, "Vzz_axis": "at 87° to its shortest bond (to U)", "isotope": "17O", "quadrupole_coupling_size_MHz": 0.956, "highest_NQR_line_MHz": 0.273}, "O3": {"Vzz_1e21_V_per_m2": -0.43, "asymmetry": 0.82, "Vzz_axis": "at 26° to its shortest bond (to U)", "isotope": "17O", "quadrupole_coupling_size_MHz": 0.269, "highest_NQR_line_MHz": 0.073}}}, "structure": {"cell": {"a": 5.921, "b": 6.203, "c": 10.386, "beta": 123.88}, "sites": [["Sr", "2a", 0, 0, 0], ["Eu", "4e", 0.222, 0.0466, 0.7321], ["U", "2d", 0.5, 0, 0.5], ["O", "4e", 0.1527, 0.1618, 0.4587], ["O", "4e", 0.231, 0.7202, 0.4015], ["O", "4e", 0.4097, 0.0895, 0.2737]], "relaxed_in": "r²SCAN", "starting_structure": "a guess, made by putting other elements into another crystal's structure, and relaxing or resizing it with learned potentials"}, "ground_state": {"method": "r²SCAN", "program": "dft", "energy_above_hull_meV_per_atom": 36, "magnetic_order": "ferromagnetic", "kind_of_order_is_decided_in_this_method": false}, "notes_on_the_results": {"notes": ["In 10²¹ V/m², Vzz comes out as −17.4 (asymmetry 0.78) at Eu. That isn't given as a value, since the f shell isn't half full, and this calculation can't be relied on for which of its orbitals are filled.", "In 10²¹ V/m², Vzz comes out as −27.3 (asymmetry 0.77) at U. That isn't given as a value, since the f shell may be partly filled, and this calculation can't be relied on for which of its orbitals are filled.", "By Löwdin's projections, O1's p orbital along the axis of Vzz holds 1.61 electrons, and the two across it 1.62 each on average; O2's p orbital along the axis of Vzz holds 1.63 electrons, and the two across it 1.63 each on average; O3's p orbital along the axis of Vzz holds 1.61 electrons, and the two across it 1.63 each on average. These counts move charge from anions to cations, so they compare only between sites with like neighbours, and to about 0.03 electron. In our tests an imbalance of under 0.2 electron followed the gradient poorly.", "At Sr, a coarser mesh of k-points may change the gradient by up to a quarter, or by 0.04 × 10²¹ V/m² where it is small.", "Where the asymmetry is near 1, Vzz's sign and axis say little.", "The remaining notes are on the crystal's structure and ground state.", "Its Eu has a moment of about 6 μB, which marks it as trivalent, or nearly so. The real trivalent ion has no moment in its ground state, since its orbital moment, which is left out here, cancels its spin. r²SCAN also puts its one empty majority-spin 4f level at or just above the Fermi level, which closes any real gap or makes it far too narrow.", "The magnetic order is undecided, since the lowest states are too close to rank with confidence.", "r²SCAN puts europium's filled 4f states too high, which often closes a gap, and then makes its magnetic order unreliable. In that functional the crystal's electrons nearly fill whole bands, so the real one may well be a semiconductor. r²SCAN puts the filled 5f levels of uranium too high and the empty ones too low, which can close a gap, and then makes its magnetic order unreliable. Such salts are usually insulators, so the real crystal may well have a gap."]}, "run_times": {"this_property": ["r²SCAN single point with electric field gradients, 2 runs (20 atoms, spin-polarised): 4.2 min (640 k-points) and 5.1 min (294 k-points) on 16 vCPUs.", "r²SCAN single point (20 atoms, 288 k-points, spin-polarised): 2.1 min on 16 vCPUs (AMD EPYC).", "Together these used 3.0 vCPU-hours."]}}